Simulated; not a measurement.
{"formula": "TiCo2Au", "space_group": "P4/mmm", "property": "electric field gradients and quadrupole couplings", "method": {"name": "r²SCAN", "program": "dft", "known_error": "These runs use the DFT code's usual PAW data, as the ground state did."}, "notes": ["The gradients are for atoms at rest. Vzz is the tensor's principal value of largest size. A coupling is the size of eQVzz/h, for the isotope's tabulated quadrupole moment Q (Stone, IAEA, INDC(NDS)-0833, 2021).", "Spin–orbit coupling is left out, which can move the gradients at and beside Au. In our tests it moved some heavy elements' by next to nothing, and Bi's in Bi₂Se₃ by over half.", "The gradients are those of the magnetic state, whose order, uneven filling of the orbitals or slight distortion can give a site a gradient or an asymmetry that the structure's symmetry forbids. Where it makes a site's atoms differ, the largest is given. An NQR line leaves out the hyperfine field of that order, which would split it.", "The remaining notes are on the crystal's structure and ground state.", "r²SCAN puts the magnetic metals Cr, Fe and Co too low in energy beside many of their compounds, so one that has been made can seem unstable, most of all where that element is among its competing phases.", "r²SCAN can give a metal moments that are too large, or that the real one lacks, and can choose the wrong order."], "caution": "Some of these results are doubtful; see the notes after them.", "structure": {"cell": {"a": 3.831, "c": 3.589}, "sites": [["Ti", "1a", 0, 0, 0], ["Co", "2e", 0, 0.5, 0.5], ["Au", "1c", 0.5, 0.5, 0]], "relaxed_in": "r²SCAN", "starting_structure": "a calculated one from the Alexandria database"}, "values": {"sites": {"Ti": {"Vzz_1e21_V_per_m2": 0.1, "asymmetry": 0.0, "isotope": "49Ti", "quadrupole_coupling_size_MHz": 0.593, "highest_NQR_line_MHz": 0.127}, "Co": {"Vzz_1e21_V_per_m2": -1.14, "asymmetry": 0.47, "isotope": "59Co", "quadrupole_coupling_size_MHz": 11.6, "highest_NQR_line_MHz": 2.43}, "Au": {"Vzz_1e21_V_per_m2": -0.41, "asymmetry": 0.0, "Vzz_axis": "along c", "isotope": "197Au", "quadrupole_coupling_size_MHz": 5.44, "highest_NQR_line_MHz": 2.72}}}, "ground_state": {"method": "r²SCAN", "program": "dft", "energy_above_hull_meV_per_atom": 114, "magnetic_order": "ferrimagnetic"}, "notes_on_the_results": {"notes": ["At Au, a coarser mesh of k-points changes the gradient by 12%.", "By Löwdin's projections in the DFT code, Au's d orbitals hold 9.52 electrons, and dxy + dx²−y² − (dxz + dyz)/2 − dz² is −0.03, with z along the axis of Vzz. These counts move charge from anions to cations, so they compare only between sites with like neighbours, and to about 0.03 electron. A positive imbalance makes Vzz more positive, but uneven p orbitals, which aren't counted, often outweigh it.", "The gradient at Au is less sure than the known error says. Those of linear gold(I) were 11 to 38% too small, and those of square-planar gold(III) up to 1.9 mm/s off, most of all where the measured one is near zero.", "At Ti and Co, a coarser mesh of k-points may change the gradient by up to a quarter, or by 0.04 × 10²¹ V/m² where it is small."]}, "run_times": {"this_property": ["r²SCAN single point with electric field gradients (4 atoms, 18,522 k-points, spin-polarised): 79 s on 16 vCPUs (Intel Xeon).", "r²SCAN single point with electric field gradients on a coarser k-mesh as a check (4 atoms, 7,200 k-points, spin-polarised): 70 s on 4 vCPUs (Intel Xeon).", "r²SCAN single point (4 atoms, 3,744 k-points, spin-polarised): 1.7 min on 4 vCPUs (Intel Xeon).", "Together these used 33 vCPU-minutes."]}}